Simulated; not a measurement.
{"formula": "Sc2SnPo4", "space_group": "C2/m", "property": "orbital make-up of the electronic states", "method": {"name": "r²SCAN+rVV10, with Löwdin's projections of the states", "program": "our DFT code", "known_error": "In our tests on 61 crystals, our DFT code and VASP agreed within 0.05 eV on a centre and 1 point on a share nine times in ten, but another choice of orbitals often changes a share by 10 to 60% of itself, and typically moves a centre by 0.1 eV, or by 0.3 for an early metal's d and 0.7 for a metal's p."}, "notes": ["Our DFT code projects the states on free atoms' orbitals, made orthogonal by Löwdin's method, and our own script averages over energy, so counts and shares are approximate.", "A shell's centre is the mean energy of the middle 80% of its filled states, over all its element's atoms, and its marks are the means around their 10% and 90% points. Its count includes its share of the bonds, so a formally empty shell has one too.", "Energies are from the valence-band top, and states are counted down to −17 eV. A shell may have gaps between its marks, so its centre is a mean and needn't be a level. Weight in a distant band can pull a mark far out, and the centre too.", "The shares of the highest filled and the lowest empty state are means over any states that are degenerate with them. Those within 0.3 eV can differ, since a flatter band nearby can outweigh that state.", "The rest of the states lies in shells that aren't named, such as most elements' outer s, or in no orbital, as between the atoms. Most metals' empty p shells aren't projected on, so their neighbours' counts and shares take in part of that weight.", "The d shell of Sc is wide enough to take in part of the neighbours' states, so its weight in the filled states can be too high.", "These states are calculated without spin–orbit coupling, which would split Po 6p and Sn 5p, and could mix or swap the make-up of the band edges.", "The remaining notes are on the crystal's structure and ground state.", "Nearly all the compounds of Po from which the hull is built are copies of like elements' compounds, so a missing competing phase is likelier than usual.", "Without spin–orbit coupling, the gap in r²SCAN+rVV10 of a compound of Pb, Bi or Po can be far wider than the real one, as it is in PbTe and Bi₂Te₃.", "With spin–orbit coupling a gap in r²SCAN+rVV10 is usually too narrow, so it needn't be nearer the real one than the gap without."], "values": {"filled_shells": {"Sc 3d": {"electrons_per_atom": 1.7, "centre_eV": -2.33, "lower_mark_eV": -6.6, "upper_mark_eV": -1.1}, "Sn 5s": {"electrons_per_atom": 1.9, "centre_eV": -6.49, "lower_mark_eV": -8.5, "upper_mark_eV": -1.1}, "Sn 5p": {"electrons_per_atom": 1.9, "centre_eV": -3.91, "lower_mark_eV": -10.6, "upper_mark_eV": -1.9}, "Po 6p": {"electrons_per_atom": 4.5, "centre_eV": -2.62, "lower_mark_eV": -4.5, "upper_mark_eV": -1.2}}, "shares_within_0.3_eV_of_the_valence_band_top_percent": {"Po 6p": 66, "Sn 5s": 15, "Sc 3d": 12, "Sn 5p": 3, "the rest": 4}, "shares_within_0.3_eV_of_the_conduction_band_bottom_percent": {"Sc 3d": 70, "Sn 5p": 17, "Po 6p": 8, "the rest": 5}, "shares_of_the_highest_filled_state_percent": {"Po 6p": 59, "Sc 3d": 23, "Sn 5s": 14, "the rest": 4}, "shares_of_the_lowest_empty_state_percent": {"Sc 3d": 67, "Sn 5p": 23, "Po 6p": 5, "the rest": 6}}, "structure": {"cell": {"a": 16.433, "b": 4.294, "c": 7.424, "beta": 115.01}, "sites": [["Sc", "4i", 0.2545, 0, 0.2794], ["Sn", "2a", 0, 0, 0], ["Po", "4i", 0.1252, 0, 0.4715], ["Po", "4i", 0.358, 0, 0.0226]], "relaxed_in": "r²SCAN+rVV10", "starting_structure": "a guess, made by putting other elements into another crystal's structure, with its cell estimated from like compounds, by learned potentials and a fit to DFT's volumes"}, "ground_state": {"method": "r²SCAN+rVV10", "program": "our DFT code", "energy_above_hull_meV_per_atom": 45, "magnetic_order": "none"}, "repeats": [{"of": "the analysis of the shells", "report": ["Our own script projected VASP's r²SCAN+rVV10 states of our DFT code's structure on free atoms' orbitals, made orthogonal by Löwdin's method, so counts and shares are approximate.", "Filled states per atom, of the shells that this analysis covers, with their centre, and in brackets their mean energies around the 10% and the 90% mark: Sc 3d, 1.7 electrons at −2.34 eV (−6.81 to −1.15); Sn 5s, 1.9 electrons at −6.47 eV (−8.52 to −1.05); Sn 5p, 1.9 electrons at −3.94 eV (−10.76 to −1.91); Po 6p, 4.5 electrons at −2.62 eV (−4.46 to −1.18).", "Energies are from the valence-band top, and states are counted down to −17 eV. A shell may have gaps between its marks, and a little weight in a distant band can pull either one far out. The d shell of Sc is wide enough to take in part of its neighbours' states, so its count can be too high."]}, {"of": "the analysis of the band edges", "report": ["Our own script projected VASP's r²SCAN+rVV10 states of our DFT code's structure on free atoms' orbitals, made orthogonal by Löwdin's method, so counts and shares are approximate.", "States within 0.3 eV of the valence-band top: 66% Po 6p, 15% Sn 5s, 12% Sc 3d, 3% Sn 5p and 4% in other orbitals. The highest filled state itself is 59% Po 6p, 22% Sc 3d, 15% Sn 5s and 5% in other orbitals. The d shell of Sc is wide enough to take in part of its neighbours' states, so its share can be too high.", "States within 0.3 eV of the conduction-band bottom: 69% Sc 3d, 17% Sn 5p, 8% Po 6p and 6% in other orbitals. The lowest empty state itself is 66% Sc 3d, 22% Sn 5p, 5% Po 6p and 7% in other orbitals.", "The analysis covers only Sc 3d, Sn 5s, Sn 5p and Po 6p, so any other shell, such as the s of Sc, counts among the other orbitals, however large its part."]}], "notes_on_the_results": {"notes": ["The remaining notes are on the crystal's structure and ground state.", "Spin–orbit coupling takes the ground state's density of states at the Fermi level from 0.00 to 0.10 per eV per atom."]}, "run_times": {"this_property": ["Our DFT code, r²SCAN+rVV10 single point with density of states (7 atoms, 245 k-points, 1,764-point k-mesh for the density of states): 67 s on 16 vCPUs (Intel Xeon)."]}}